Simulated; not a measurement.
{"formula": "La2Mg6Ag", "space_group": "C2/m", "property": "plasma frequency and Fermi velocity", "method": {"name": "r²SCAN", "program": "The DFT code and BoltzTraP2 26.3.1", "known_error": "In our tests on 28 metals, its plasma frequencies missed the measured ones by 13% in the median and were mostly too high, most of all in the magnets Fe and FeSn, at 1.7 and 2.6 times the measured."}, "notes": ["BoltzTraP2 interpolated the bands from 687 irreducible k-points. The sums over the Fermi surface are at 300 K, without spin–orbit coupling. The plasma frequency is Drude's, unscreened. All electrons are taken to have one mean free path λ, which isn't calculated. Correlations that make electrons heavier are left out."], "values": {"plasma_frequency_eV": 2.82, "rms_fermi_velocity_1e5_m_per_s": 4.05, "resistivity_times_mean_free_path_1e-16_ohm_m2": 27.6, "lowest_plasma_frequency_eV": 2.41, "highest_plasma_frequency_eV": 3.19, "resistivity_times_mean_free_path_along_best_axis_1e-16_ohm_m2": 22.9, "resistivity_times_mean_free_path_along_worst_axis_1e-16_ohm_m2": 36.5}, "structure": {"cell": {"a": 11.347, "b": 7.264, "c": 5.749, "beta": 99.22}, "sites": [["La", "4i", 0.3147, 0, 0.2062], ["Mg", "4i", 0.1433, 0, 0.6605], ["Mg", "8j", 0.0825, 0.2902, 0.2723], ["Ag", "2a", 0, 0, 0]], "relaxed_in": "r²SCAN", "starting_structure": "a calculated one from the Alexandria database"}, "ground_state": {"method": "r²SCAN", "program": "dft", "energy_above_hull_meV_per_atom": 55, "magnetic_order": "none"}, "notes_on_the_results": {"notes": ["The plasma frequency is 3.19 eV along b, 2.81 at 3° from [101] and 2.41 at 22° from c, with a root mean square of 2.82. On their own k-mesh, these sums have 0.48 states per eV and atom at the Fermi level.", "The resistivity times λ is 22.9 × 10⁻¹⁶ Ω m² along b, 26.5 at 8° from [101] and 36.5 at 27° from c, with a harmonic mean of 27.6."]}, "run_times": {"this_property": ["r²SCAN single point with band energies, 5 runs (9 atoms, 216 k-points): from 10 s (bands at 95 k-points) to 21 s (bands at 687 k-points) on 16 vCPUs (AMD EPYC), summing to 79 s.", "BoltzTraP2, band interpolation and Boltzmann transport, 3 runs (9 atoms, 5 bands): from 4 s (95 irreducible k-points) to 5 s (687 irreducible k-points) on 4 vCPUs (AMD EPYC), summing to 13 s.", "Together these used 22 vCPU-minutes."]}}